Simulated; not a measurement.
{"formula": "Ag2MnTeO6", "space_group": "R3", "property": "infrared spectrum", "method": {"name": "r²SCAN+U (U = 1.7 eV on Mn), from the harmonic vibrations at Γ and the Born charges, with those charges from Berry phases, and with the electronic permittivity in HSE06", "program": "dft", "known_error": "In our tests of r²SCAN on 200 measured infrared and Raman lines of 41 crystals, half of the frequencies were within 1.6% and nine in ten within 7%, soft ones worst, but no intensity was compared with a measurement; none of those tests was on a magnet."}, "notes": ["In our tests HSE06's electronic permittivity was 5% below the measured one in MnO, and 7 to 25% below PBEsol+U's in four oxides.", "By symmetry, the optical modes are 9A + 9E, seen in both Raman and infrared spectra.", "Only a few kinds of bond are examined in naming a mode's motion, so it may also stretch others.", "The lines are at their harmonic, transverse frequencies. Stability away from Γ wasn't calculated. Intensities are areas, averaged over directions and for a mole of the formula as it's written. A relative one has the largest as 100. Brackets give the direction of the field that is absorbed. Only the main shares of the kinetic energy are given.", "The values leave out spin–orbit coupling.", "The remaining notes are on the crystal's structure and ground state.", "In our tests on oxides, the gap in r²SCAN with a U missed measured ones by 0.5 eV on average, and was about as often too wide as too narrow.", "r²SCAN+U can choose the wrong magnetic order, or give one to a crystal that really has none."], "caution": "Some of these results are doubtful; see the notes after them.", "structure": {"cell": {"a": 5.124, "c": 16.826}, "sites": [["Ag", "3a", 0, 0, 0], ["Ag", "3a", 0, 0, 0.2869], ["Mn", "3a", 0, 0, 0.4794], ["Te", "3a", 0, 0, 0.8074], ["O", "9b", 0.008, 0.3844, 0.0794], ["O", "9b", 0.0498, 0.7148, 0.5409]], "relaxed_in": "r²SCAN+U (U = 1.7 eV on Mn)", "starting_structure": "a calculated one, made by putting other elements into a structure from the Materials Project or the Crystallography Open Database and relaxing it with the learned potential PET-OMat"}, "values": {"infrared_active_lines": 18, "strongest_line_cm-1": 463, "its_intensity_km_per_mol": 2297, "total_intensity_km_per_mol": 6380, "highest_polar_longitudinal_frequency_cm-1": 681, "lines": [{"frequency_cm-1": 85, "symmetry": "E (⊥ c)", "relative_intensity": 0, "raman_active": true, "kinetic_energy": "Ag 99%"}, {"frequency_cm-1": 88, "symmetry": "E (⊥ c)", "relative_intensity": 4, "raman_active": true, "kinetic_energy": "Ag 57%, Te 21%"}, {"frequency_cm-1": 94, "symmetry": "A (∥ c)", "relative_intensity": 0, "raman_active": true, "kinetic_energy": "Ag 98%"}, {"frequency_cm-1": 130, "symmetry": "A (∥ c)", "relative_intensity": 6, "raman_active": true, "kinetic_energy": "Ag 52%, O 28%"}, {"frequency_cm-1": 205, "symmetry": "A (∥ c)", "relative_intensity": 0, "raman_active": true, "kinetic_energy": "Te 46%, Mn 41%"}, {"frequency_cm-1": 219, "symmetry": "E (⊥ c)", "relative_intensity": 3, "raman_active": true, "kinetic_energy": "O 99%"}, {"frequency_cm-1": 285, "symmetry": "A (∥ c)", "relative_intensity": 0, "raman_active": true, "kinetic_energy": "O 83%"}, {"frequency_cm-1": 311, "symmetry": "A (∥ c)", "relative_intensity": 0, "raman_active": true, "kinetic_energy": "O 99%"}, {"frequency_cm-1": 321, "symmetry": "E (⊥ c)", "relative_intensity": 31, "raman_active": true, "kinetic_energy": "O 81%, Te 19%"}, {"frequency_cm-1": 369, "symmetry": "E (⊥ c)", "relative_intensity": 0, "raman_active": true, "kinetic_energy": "Mn 52%, Te 25%, O 23%"}, {"frequency_cm-1": 463, "symmetry": "E (⊥ c)", "relative_intensity": 100, "raman_active": true, "kinetic_energy": "O 80%, Mn 19%", "motion": "stretches Mn–O"}, {"frequency_cm-1": 497, "symmetry": "E (⊥ c)", "relative_intensity": 73, "raman_active": true, "kinetic_energy": "O 94%", "motion": "stretches Mn–O"}, {"frequency_cm-1": 552, "symmetry": "E (⊥ c)", "relative_intensity": 9, "raman_active": true, "kinetic_energy": "O 95%", "motion": "stretches Te–O"}, {"frequency_cm-1": 562, "symmetry": "A (∥ c)", "relative_intensity": 6, "raman_active": true, "kinetic_energy": "O 90%", "motion": "stretches Mn–O"}, {"frequency_cm-1": 591, "symmetry": "A (∥ c)", "relative_intensity": 3, "raman_active": true, "kinetic_energy": "O 98%", "motion": "stretches Mn–O"}, {"frequency_cm-1": 607, "symmetry": "A (∥ c)", "relative_intensity": 32, "raman_active": true, "kinetic_energy": "O 70%, Mn 16%", "motion": "stretches Te–O"}, {"frequency_cm-1": 654, "symmetry": "A (∥ c)", "relative_intensity": 0, "raman_active": true, "kinetic_energy": "O 100%", "motion": "stretches Te–O"}, {"frequency_cm-1": 656, "symmetry": "E (⊥ c)", "relative_intensity": 9, "raman_active": true, "kinetic_energy": "O 94%", "motion": "stretches Te–O"}]}, "ground_state": {"method": "r²SCAN+U", "program": "dft", "energy_above_hull_meV_per_atom": 0, "magnetic_order": "ferromagnetic"}, "notes_on_the_results": {"notes": ["The Born charges, as means over directions and each element's atoms, are 1.46 for Ag, 3.67 for Mn, 4.88 for Te and −1.91 for O. A line's dipole needn't follow from the mean Born charges, since their principal values run from 1.25 to 1.89 for Ag, from 2.44 to 4.28 for Mn, from 2.71 to 5.97 for Te and from −3.15 to −1.02 for O.", "The stiffness against its softest strain is too small, or too uncertain, to tell whether the structure is mechanically stable."]}, "run_times": {"this_property": ["r²SCAN+U finite-difference Γ-point phonons with their ground state (10 atoms, 128 k-points, spin-polarised): 74 s on 16 vCPUs (AMD EPYC).", "r²SCAN+U single point with Berry-phase polarisation (10 atoms, 6×6×6 k-mesh, spin-polarised): 37 s on 4 vCPUs (Intel Xeon).", "r²SCAN+U single point with Berry-phase polarisation, 20 runs (10 atoms, 6×6×6 k-mesh, spin-polarised): 8 to 35 s each on 16 vCPUs, summing to 6.8 min.", "HSE06 single point (10 atoms, 50 k-points, spin-polarised): 48 s on 16 vCPUs (Intel Xeon).", "HSE06 DFPT permittivity and Born charges with their ground state (10 atoms, 50 k-points, further k-points of its own for the field's response, spin-polarised): 5.3 min on 16 vCPUs (Intel Xeon).", "Together these used 3.8 vCPU-hours."]}}